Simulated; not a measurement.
{"formula": "CdGaSbSe", "space_group": "R3m", "property": "spin–orbit splittings at the band edges", "method": {"name": "r²SCAN with spin–orbit coupling", "program": "dft", "known_error": "In our tests on 11 semiconductors with no atom heavier than tellurium, r²SCAN's split-off energies were typically 5% under the measured ones (in Carrier and Wei, arXiv:cond-mat/0403409), while its gaps are usually too narrow, and its spin splittings have had only one test against measurement (Sakano et al., arXiv:1205.3005)."}, "notes": ["The bands, and so the gap, were made self-consistent with spin–orbit coupling, with no atom moved.", "The remaining notes are on the crystal's structure and ground state.", "Without spin–orbit coupling, a narrow gap in r²SCAN+rVV10 of a compound of Sb, Te, Hg or Tl can be too wide as well as too narrow.", "With spin–orbit coupling a gap in r²SCAN+rVV10 is usually too narrow, so it needn't be nearer the real one than the gap without."], "caution": "Some of these results are doubtful; see the notes after them.", "structure": {"cell": {"a": 4.305, "c": 21.24}, "sites": [["Cd", "3a", 0, 0, 0], ["Ga", "3a", 0, 0, 0.4956], ["Sb", "3a", 0, 0, 0.8692], ["Se", "3a", 0, 0, 0.3799]], "relaxed_in": "r²SCAN+rVV10", "starting_structure": "a guess, made by putting other elements into a structure that a learned potential had relaxed, and scaling its cell"}, "values": {"r²SCAN_gap_without_the_coupling_eV": 0.64, "r²SCAN_gap_with_the_coupling_eV": 0.44, "valence_top_at": "Γ", "conduction_bottom_at": "Γ", "valence_spin_splitting_meV": 0, "valence_spin_splitting_coefficient_α_eV_Å": "under 0.05", "conduction_spin_splitting_meV": 0, "conduction_spin_splitting_coefficient_α_eV_Å": "under 0.05"}, "ground_state": {"method": "r²SCAN+rVV10", "program": "dft", "energy_above_hull_meV_per_atom": 13, "magnetic_order": "none"}, "notes_on_the_results": {"notes": ["Without the coupling, the valence edge at Γ has three levels within 507 meV. With it, the second pair of levels there lies 289 meV lower than the first, and the third 854 meV lower. The closest fit to one threefold level has a split-off energy of 550 meV. That doesn't count as a value, since levels so far apart may be unrelated, and fit by chance.", "Without the coupling, the conduction edge isn't a threefold level that lies clear of the other bands, so it gets no split-off energy.", "Spins at the valence edge: the band's two branches lie within 1 meV of each other. Near Γ they have no splitting that is linear in k, or one with a coefficient under 0.05 eV Å.", "Spins at the conduction edge: the band's two branches lie within 1 meV of each other. Near Γ they have no splitting that is linear in k, or one with a coefficient under 0.05 eV Å."]}, "run_times": {"this_property": ["r²SCAN single point, 2 runs (4 atoms): 5 s (108 k-points) and 10 s (392 k-points) on 4 vCPUs (Intel Xeon).", "r²SCAN single point with band energies, 4 runs (4 atoms, 196 k-points): from 6 s (bands at 21 k-points) to 22 s (bands at 150 k-points) on 4 vCPUs (Intel Xeon), summing to 44 s.", "r²SCAN+SOC single point with band energies (4 atoms, 196 k-points, with a search for the band edges): 20 s on 16 vCPUs (AMD EPYC).", "Together these used 9.3 vCPU-minutes."]}}